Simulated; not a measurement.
{"formula": "YbP", "space_group": "Fm-3m", "property": "relaxed structure and ground state", "method": {"name": "SCAN", "program": "VASP 6.6.1", "in_general": "The crystal is relaxed with density functional theory in VASP, a plane-wave PAW code, using SCAN, a meta-GGA functional, with spin. DFT starts from a learned potential's guess (PET-MAD or PET-OMat) where that lies near the starting structure, and from the starting structure too where the guess goes far. A few collinear magnetic orders are tried wherever a moment survives, and the relaxation keeps the starting symmetry unless such an order lowers it. All this is at 0 K, for perfectly ordered crystals, without zero-point energy, spin–orbit coupling, a Hubbard U or long-range dispersion forces. VASP gives the energies, forces and stresses, and our own optimiser moves the atoms and the cell, with the stress corrected for the finite cutoff."}, "notes": ["Yb's 4f electrons are in the valence. Functionals often place such levels poorly, and we haven't tested SCAN on them."], "structure": {"cell": {"a": 5.578}, "sites": [["Yb", "4a", 0, 0, 0], ["P", "4b", 0.5, 0.5, 0.5]], "relaxed_in": "SCAN", "starting_structure": "a calculated one from the Materials Project", "before_relaxation": {"space_group": "Fm-3m", "cell": {"a": 5.8}, "sites": [["Yb", "4a", 0, 0, 0], ["P", "4b", 0.5, 0.5, 0.5]]}}, "values": {"volume_Å3_per_atom": 21.7, "density_g_per_cm3": 7.81, "formation_energy_eV_per_atom": -1.373, "band_gap_eV": 0.0, "magnetic_order": "antiferromagnetic", "net_spin_moment_μB_per_formula_unit": 0.0, "largest_atomic_spin_moment_μB": 0.38}, "notes_on_the_results": {"notes": ["Relaxed YbP: space group Fm-3m, 2 atoms in the primitive cell, 21.70 Å³ per atom, 7.81 g/cm³", "Neighbours: Yb has 6 P at 2.79 Å [YbP₆ octahedron]. P has 6 Yb at 2.79 Å. The shortest Yb–Yb distance is 3.94 Å.", "Formation energy: −1.373 eV per atom, from fcc Yb (space group Fm-3m) and black P (space group Cmce; measured enthalpies start from red P or else from white P, which lies higher).", "Magnetism: undecided, since the lowest states are too close to rank with confidence. The results here are for one of them, which is antiferromagnetic, with no net moment. Spins are opposed in half of the Yb–Yb pairs at 3.94 Å and in all at 5.58 Å. The spins form alternating (111) layers, 3.2 Å apart. The moments within atomic spheres, whose radii are about 0.4 of each atom's shortest bond and so grow with it, are Yb ±0.38 μB. DFT often gives a metal weak moments that the real one lacks, so these may not be real.", "This is the lowest state found from four collinear starts. On the structure relaxed from parallel spins, rougher runs with fewer k-points give the states these energies in meV per Yb, by the share of Yb–Yb pairs that are opposed: this order (half at 3.94 Å), −3.4; parallel (0.2 μB on Yb), 0; no moments, +2.4; 2/3 at 3.94 Å (0.2 μB on Yb), +5.9. With each relaxed and with the full k-points, this state lies 1.5 meV per Yb below parallel spins.", "This order strains the crystal by up to 0.6%, which is averaged out in the structure above.", "Band gap (SCAN): none, so it is a metal. The density of states at the Fermi level, averaged over about 0.1 eV, is 1.82 per eV per atom."]}, "run_times": {"this_calculation": ["VASP, SCAN single point, 6 runs (light settings): from 43 s (2 atoms, 5×5×5 k-mesh, spin-polarised) to 16 min (4 atoms, 512 k-points, spin-polarised) on 4 vCPUs, summing to 29 min.", "The learned potential PET-OMat, finite-difference Hessian to precondition DFT's relaxation, 4 runs: from 9 s to 12 s (both of those: 2 atoms) on 4 vCPUs (Intel Xeon), summing to 40 s.", "VASP, SCAN relaxation (2 atoms, 1,024 k-points, spin-polarised, 5 steps): 10 min on 4 vCPUs (Intel Xeon).", "VASP, SCAN relaxation, 3 runs (spin-polarised): from 4.7 min (2 atoms, 14×14×14 k-mesh, 3 steps) to 43 min (4 atoms, 1,372 k-points, 7 steps) on 16 vCPUs (AMD EPYC), summing to 53 min.", "VASP, SCAN single point with band energies (4 atoms, 1,372 k-points, bands at 150 k-points, spin-polarised): 10 min on 16 vCPUs (AMD EPYC).", "Together these used 20 vCPU-hours."]}}